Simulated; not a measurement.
{"formula": "La2CuAl2", "space_group": "C2/m", "property": "relaxed structure and formation energy", "method": {"name": "r²SCAN", "program": "dft", "known_error": "On alloys and other crystals with few anions or none in our tests, it missed measured formation enthalpies by 0.05 eV per atom and volumes by 1.5% on average. Its competing phases and elements may have used any of our builds. Put on one zero, their energies agreed within 0.13 meV per atom in nine of ten, but about one magnetic run in fifty ended in another state."}, "notes": ["A learned potential took the relaxation's first steps, and DFT finished it. No distortion of lower symmetry was looked for, except any that an order of spins or orbitals brings, so the crystal may be unstable against one.", "The hull is built from a list of measured and predicted phases of these elements, in the same method. Most of those were relaxed by a learned potential and then loosely by DFT, which in a few left the potential's cell as it was.", "In our tests the cohesive energies of 22 transition metals missed by 0.4 eV per atom on average, and a compound carries its elements' errors in proportion.", "The states at the Fermi level are averaged over about 0.1 eV.", "A label such as La1 counts that element's sites, in the structure's order.", "The formation energy is relative to double hcp La, fcc Cu and fcc Al.", "Our list of phases has no other structure of this formula, so none was compared."], "values": {"formation_energy_eV_per_atom": -0.369, "energy_above_hull_meV_per_atom": 49, "cohesive_energy_eV_per_atom": 4.16, "band_gap_eV": 0.0, "states_at_fermi_level_per_eV_per_atom": 0.72, "unenhanced_sommerfeld_coefficient_mJ_per_K2_per_mol_of_atoms": 1.7, "density_g_per_cm3": 5.51, "volume_Å3_per_atom": 23.82, "magnetic_order": "none", "dimensions_of_bonding": 3, "is_polar": false, "nearest_neighbours_Å": {"Cu–Al": 2.49, "La–Cu": 3.16, "La–Al": 3.18}, "neighbours": {"La1": "6 Al at 3.18 to 3.28 Å, 3 La (2 at 3.45 and 1 at 3.57 Å) and 2 Cu at 3.58 Å", "La2": "4 Cu (1 at 3.16, 1 at 3.20 and 2 at 3.25 Å), 7 Al at 3.22 to 3.59 Å and 2 La at 3.45 Å", "Cu": "4 Al (1 at 2.49, 2 at 2.62 and 1 at 2.65 Å) and 6 La at 3.16 to 3.58 Å", "Al1": "3 Cu (2 at 2.62 and 1 at 2.65 Å), 1 Al at 2.72 Å and 6 La at 3.22 to 3.59 Å", "Al2": "1 Cu at 2.49 Å, 1 Al at 2.64 Å (Cu–Al–Al 127°) and 7 La at 3.18 to 3.38 Å"}, "shortest_distances_of_other_pairs_Å": {"Cu–Cu": 3.72}, "lowest_mixture_of_other_formulas": [{"formula": "LaCuAl", "space_group": "Pnma", "share_of_atoms": 0.6, "formation_energy_eV_per_atom": -0.386, "structure_is_by_analogy": true}, {"formula": "LaAl", "space_group": "Cmcm", "share_of_atoms": 0.4, "formation_energy_eV_per_atom": -0.466, "structure_is_from": "the Materials Project"}], "energy_above_that_mixture_meV_per_atom": 49}, "structure": {"cell": {"a": 10.675, "b": 4.7, "c": 10.303, "beta": 112.85}, "sites": [["La", "4i", 0.0826, 0, 0.3792], ["La", "4i", 0.3294, 0, 0.8159], ["Cu", "4i", 0.3595, 0, 0.137], ["Al", "4i", 0.1033, 0, 0.9539], ["Al", "4i", 0.3848, 0, 0.3876]], "relaxed_in": "r²SCAN", "before_relaxation": {"source": "a calculated one from the Alexandria database", "space_group": "C2/m", "cell": {"a": 10.7, "b": 4.722, "c": 10.644, "beta": 115.65}, "sites": [["La", "4i", 0.0874, 0, 0.3975], ["La", "4i", 0.3262, 0, 0.823], ["Cu", "4i", 0.3634, 0, 0.135], ["Al", "4i", 0.0952, 0, 0.9464], ["Al", "4i", 0.3805, 0, 0.3778]]}}, "notes_on_the_results": {"notes": ["The relaxed crystal is itself among the listed phases, one from Alexandria.", "No lower state came from starting with parallel or opposed spins."]}, "run_times": {"relaxation_and_ground_state": ["The learned potential PET-MAD, first guess at the structure, which DFT may not use (10 atoms): 11 s on 4 vCPUs (AMD EPYC).", "r²SCAN single point, 3 runs (10 atoms): from 14 s (128 k-points, light settings) to 46 s (50 k-points, spin-polarised) on 4 vCPUs (AMD EPYC), summing to 74 s.", "r²SCAN single point, 9 runs: from 10 s (10 atoms, 128 k-points, spin-polarised, light settings) to 31 s (20 atoms, 96 k-points, spin-polarised, light settings) on 16 vCPUs (AMD EPYC), summing to 2.9 min.", "r²SCAN relaxation (10 atoms, 192 k-points, 9 steps): 22 s on 16 vCPUs (AMD EPYC).", "r²SCAN single point with band energies (10 atoms, 200 k-points, bands at 278 k-points): 21 s on 16 vCPUs (AMD EPYC).", "Together these used 63 vCPU-minutes."]}}